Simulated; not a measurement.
{"formula": "Na3Li3CoF8", "space_group": "C2/m", "property": "magnetic ground state among collinear orders", "method": {"name": "r²SCAN+U (U = 2.3 eV on Co)", "program": "dft", "known_error": "On oxides and halides with a U in our tests, it told rightly whether a magnet has a net moment or is an antiferromagnet in 158 of 184, missed measured ordered moments by 0.3 μB on average, and gave an order to 10 of 11 that really have none. Its competing phases and elements may have used any of our builds. Put on one zero, their energies agreed within 0.13 meV per atom in nine of ten, but about one magnetic run in fifty ended in another state."}, "notes": ["The moments are spins alone, and a site's is that within a sphere whose radius is about 0.4 of its atom's shortest bond.", "A label such as F1 counts that element's sites, in the structure's order.", "In our tests on five chlorides and bromides, the gap in r²SCAN with a U was up to 1.5 eV too narrow. We have tested no fluoride, whose gap may be several eV too narrow.", "With a U, an order of the d orbitals can distort a crystal far more than it really does."], "caution": "Some of these results are doubtful; see the notes after them.", "structure": {"cell": {"a": 10.413, "b": 6.029, "c": 6.235, "beta": 123.63}, "sites": [["Na", "2a", 0, 0, 0], ["Na", "4e", 0.25, 0.25, 0], ["Li", "2d", 0, 0.5, 0.5], ["Li", "4f", 0.25, 0.25, 0.5], ["Co", "2c", 0, 0, 0.5], ["F", "4i", 0.2334, 0, 0.7141], ["F", "4i", 0.2587, 0, 0.2781], ["F", "8j", 0.0097, 0.2446, 0.2865]], "relaxed_in": "r²SCAN+U (U = 2.3 eV on Co)", "starting_structure": "a calculated one from the Alexandria database"}, "values": {"magnetic_order": "antiferromagnetic", "kind_of_order_is_decided_in_this_method": false, "net_moment_μB_per_formula_unit": 0.0, "site_moments_μB": {"Co": [2.62, -2.62], "F1": [0.03, -0.03], "F3": [0.03, -0.03]}, "list_of_orders": [{"order": "the ground state's order (spins opposed in 2/3 of the Co–Co pairs at 6.02 Å, none at 6.23 Å and all at 6.25 Å)", "energy_meV_per_magnetic_atom": -0.3}, {"order": "spins opposed in 2/3 of the Co–Co pairs at 6.02 Å, all at 6.23 Å and half at 6.25 Å", "energy_meV_per_magnetic_atom": -0.3}, {"order": "spins opposed in 2/3 of the Co–Co pairs at 6.02 Å, all at 6.23 Å and none at 6.25 Å", "energy_meV_per_magnetic_atom": -0.3}, {"order": "spins opposed in 2/3 of the Co–Co pairs at 6.02 Å, none at 6.23 Å and half at 6.25 Å", "energy_meV_per_magnetic_atom": -0.3}, {"order": "parallel spins", "energy_meV_per_magnetic_atom": 0}]}, "ground_state": {"method": "r²SCAN+U", "program": "dft", "energy_above_hull_meV_per_atom": 50}, "notes_on_the_results": {"notes": ["By their coarse meshes of k-points, the list's energies can be several meV off.", "The lowest orders that were compared lie within 1 meV per magnetic atom of each other, so in this method the crystal would order only below about 10 K, if at all, unless other pairs of spins couple more strongly.", "The crystal's structure is within 0.1 Å of space group R-3m.", "The crystal's relaxation began in space group R-3m with 15 atoms in the primitive cell, and didn't keep that symmetry.", "The magnetic order is undecided, since the lowest states are too close to rank with confidence. One of them has a net moment of 3.0 μB per formula unit, and the values are for another. Spins are opposed in 2/3 of the Co–Co pairs at 6.02 Å and in none at 6.23 Å. The spins form alternating (100) layers, 4.3 Å apart. With its spins parallel, the net moment is 3.00 μB per formula unit, which counts the spin outside the spheres too.", "This is the lowest state found from seven collinear starts. The list's distances and energies, per Co, are from rougher runs with fewer k-points, on the structure relaxed from parallel spins. With the full k-points, and relaxed only where that promised a gain, this state lies 0.3 meV per Co below parallel spins. Relaxing this order promised next to no gain, so its structure is the one to which the parallel start relaxed. The list leaves out further states, from −0.1 up.", "The electrons with a U may settle in several states, and this is the lowest that a search found in this cell. The orbitals with a U have less symmetry than the starting structure, and the atoms were free to follow. A run that starts from free atoms' orbitals, with high parallel spins, ends instead in a metal. That lies 64 meV per atom above the lowest state that a search of the orbitals finds, with both on a starting guess that a learned potential had relaxed and DFT hadn't."]}}